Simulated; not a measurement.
{"formula": "HfSe2", "space_group": "P-3m1", "property": "vacancy", "of": {"defect": "Hf vacancy", "charge": 0}, "method": {"name": "r²SCAN+rVV10 supercell, relaxed in a fixed cell", "program": "our DFT code", "known_error": "In 25 pure metals the vacancy's energy was 0.3 eV from the measured one on average and up to 1.1 eV off, and five vacancies other than O's in compounds with a gap were 0.2 to 1.1 eV too low; no alloy or metallic compound was checked, and of magnetic compounds only two oxides, whose O vacancies were 0.3 and 0.9 eV too high."}, "notes": ["It is in a supercell of 72 atoms that repeats every 12.4 Å.", "In the compound the chemical potential of Hf is at most its element's, and wherever it is lower, the vacancy costs less by as much.", "This functional tends to spread holes that may really be localised, with a distortion and a deep level, and no starting structure was made to localise a single one.", "Only the neutral defect was calculated, though in a crystal with a gap a charged one may cost less.", "The values leave out spin–orbit coupling.", "The remaining notes are on the crystal's structure and ground state.", "With spin–orbit coupling a gap in r²SCAN+rVV10 is usually too narrow, so it needn't be nearer the real one than the gap without."], "caution": "Some of these results are doubtful; see the notes after them.", "structure": {"cell": {"a": 3.752, "c": 6.207}, "sites": [["Hf", "1a", 0, 0, 0], ["Se", "2d", "1/3", "2/3", 0.2511]], "relaxed_in": "r²SCAN+rVV10", "starting_structure": "a calculated one from the Materials Project"}, "values": {"formation_energy_with_its_atom_put_in_its_element_eV": 7.53, "the_same_with_no_atom_moved_eV": 8.1, "element_as": "hcp Hf (space group P6_3/mmc)", "change_of_net_moment_muB": null, "is_lower_by_another_search": true}, "ground_state": {"method": "r²SCAN+rVV10", "program": "our DFT code", "energy_above_hull_meV_per_atom": 0, "magnetic_order": "none"}, "notes_on_the_results": {"notes": ["Relaxing moves the nearest atoms: 6 Se by between 0.69 Å inwards and 0.26 Å outwards. The only distance that shortens by 0.4 Å or more, to under 3.6 Å, is Se–Se, from 3.80 to 2.42 Å.", "It has a moment of 0.96 μB. This cell's electrons don't divide between the spins in whole numbers, as a lone defect's would, so its moment is unsure. The crystal's gap in r²SCAN+rVV10 is 0.79 eV, and the vacancy leaves 2.0 holes in the valence band or near it. Electrons or holes crowd the band of so small a cell, and an estimate of that, 0.04 eV, has been taken off the energy.", "A learned potential (PET-OMat) gave DFT its first guess. It also pushed the atoms around this vacancy to look for other minima, and the lowest that it reached in that way led DFT to the form that counts. Such a search can miss a still lower one. Four further starting structures for DFT had a new bond or two between the vacancy's anions. Those gave no clearly lower form. Also relaxed: the same site from its first guess, 0.32 eV higher (its largest move is Hf's 0.08 Å).", "Our separate study of its charges, by VASP in the same functional, gave the neutral vacancy 7.09 eV against its element. So a lower form may have been missed here, though that study's supercell and single k-point may account for a few tenths of an eV.", "The remaining notes are on the crystal's structure and ground state.", "At its size, the gap in r²SCAN+rVV10 is typically 20 to 40% too narrow, by our tests, and can be under half the real one."]}, "run_times": {"this_property": ["The learned potential PET-OMat, relaxations of a supercell with a vacancy (71 atoms, 1 defect position): 37 s on 16 vCPUs (AMD EPYC).", "Our DFT code, r²SCAN+rVV10 relaxation in a fixed cell, 9 runs (2×2×2 k-mesh): from 72 s (71 atoms, 5 steps) to 3.5 min (71 atoms, spin-polarised, 5 steps) on 16 vCPUs (AMD EPYC), summing to 23 min.", "Our DFT code, r²SCAN+rVV10 single point, 14 runs (71 atoms, spin-polarised): from 95 s (2×2×2 k-mesh) to 4.8 min (3×3×3 k-mesh) on 16 vCPUs (AMD EPYC), summing to 34 min.", "Our DFT code, r²SCAN+rVV10 single point, 2 runs (3 atoms): 6 s (192 k-points) and 8 s (648 k-points) on 4 vCPUs (AMD EPYC).", "Together these used 15 vCPU-hours.", "Its runs, timed or not, include those on the perfect crystal, but not any shared ones behind its element's energy."]}}